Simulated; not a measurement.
{"formula": "Rb2CuBr5", "space_group": "I4mm", "property": "band gap", "method": {"name": "HSE06, without phonons or spin–orbit coupling, but for the values that name the coupling", "program": "dft", "known_error": "In our tests on 80 compounds of Cu or Ag, HSE06 missed the measured gap by 0.35 eV on average, and was usually too narrow."}, "notes": ["Coordinates of k are in the reciprocal axes of the conventional cell."], "values": {"band_gap_eV": 0.94, "gap_type": "indirect, but nearly direct", "valence_top_at": "zone-boundary point k = (0.5, 0, 0.5)", "conduction_bottom_at": "zone-boundary point k = (0.5, 0.5, 0.5)", "least_direct_gap_eV": 0.96, "least_direct_gap_at": "zone-boundary point k = (0.5, 0.5, 0)", "band_gap_with_spin_orbit_eV": 0.88}, "structure": {"cell": {"a": 7.497, "c": 9.276}, "sites": [["Rb", "4b", 0, 0.5, 0], ["Cu", "2a", 0, 0, 0.218], ["Br", "2a", 0, 0, 0.931], ["Br", "8c", 0.2227, 0.2227, 0.2529]], "relaxed_in": "r²SCAN+rVV10", "starting_structure": "a calculated one from the Alexandria database"}, "ground_state": {"method": "r²SCAN+rVV10", "program": "dft", "energy_above_hull_meV_per_atom": 33, "band_gap_eV": 0.48, "magnetic_order": "none"}, "notes_on_the_results": {"notes": ["The gap with spin–orbit coupling is HSE06's, less the 0.06 eV that the coupling takes from the gap in r²SCAN on this structure."]}, "run_times": {"this_property": ["HSE06 single point with band energies (8 atoms, 75 k-points, bands at 6 k-points): 26 s on 16 vCPUs (AMD EPYC).", "HSE06 single point (8 atoms, 75 k-points): 30 s on 16 vCPUs (AMD EPYC).", "r²SCAN single point, 2 runs (8 atoms): 8 s (45 k-points) and 17 s (144 k-points) on 4 vCPUs (Intel Xeon).", "r²SCAN single point with band energies, 3 runs (8 atoms, 5×5×5 k-mesh): from 12 s (bands at 17 k-points) to 20 s (bands at 62 k-points) on 4 vCPUs (Intel Xeon), summing to 51 s.", "r²SCAN+SOC single point with band energies (8 atoms, 75 k-points, with a search for the band edges over many further k-points): 13 s on 16 vCPUs (AMD EPYC).", "Together these used 23 vCPU-minutes.", "Of these, the runs added for a study of the band edges with spin–orbit coupling (methods run: r²SCAN, r²SCAN+SOC) used 8.5 vCPU-minutes.", "A calculation may also rest on runs that weren't added for it."]}}